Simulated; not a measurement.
{"formula": "Ag5ZnGa", "space_group": "P4/mmm", "property": "Bader charges", "method": {"name": "r²SCAN, with Bader's analysis of the density", "program": "our DFT code", "known_error": "In our tests on over 100 crystals, our DFT code's and VASP's mean charges of an element differed by 0.01 e in the median, and by about 0.3 e at most, in perchlorates, where our DFT code's match a calculation with all the electrons."}, "notes": ["Sites are numbered by element in the order of the structure's list, and are given only where an element's atoms differ by 0.05 e or more.", "A Bader charge is not an oxidation state: in a salt it's usually smaller, and in an alloy it also counts how the atoms share the space.", "Our own script averages the atoms' charges, and gives any maximum of the density on a bond between two like atoms of a non-metal or metalloid to those atoms.", "Electrons between the atoms, as in an electride, count as an atom's unless the density has a maximum there."], "structure": {"cell": {"a": 4.206, "c": 6.96}, "sites": [["Ag", "1a", 0, 0, 0], ["Ag", "4i", 0, 0.5, 0.277], ["Zn", "1b", 0, 0, 0.5], ["Ga", "1c", 0.5, 0.5, 0]], "relaxed_in": "r²SCAN", "starting_structure": "a calculated one from the Alexandria database"}, "values": {"mean_charges_e": {"Ag": -0.11, "Zn": 0.28, "Ga": 0.25}, "charges_of_unlike_sites_e": {"Ag1": -0.06, "Ag2": -0.12}, "mean_basin_volumes_Å3": {"Ag": 18.8, "Zn": 13.4, "Ga": 15.9}}, "ground_state": {"method": "r²SCAN", "program": "our DFT code", "energy_above_hull_meV_per_atom": 111, "magnetic_order": "none"}, "run_times": {"this_property": ["Our DFT code, r²SCAN single point with Bader charges (7 atoms, 720 k-points): 48 s on 4 vCPUs (Intel Xeon)."]}}